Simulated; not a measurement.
{"pair": "F–Ta", "atomic_numbers": [9, 73], "series": ["Short-range repulsion between F and another atom", "Short-range repulsion between Ta and another atom"], "about": "The energy of two neutral atoms as they're pushed together, over that of the separate atoms in the same method. It sets how an ion scatters and slows in plasma etching, sputtering and implantation. Each value is that of the lowest electronic state found with the nuclei at rest. A real collision can be too fast to stay in that state, and can eject electrons, and in a solid the neighbours change the last few eV.", "method": "All-electron calculations in PySCF, spin-unrestricted, with scalar relativity (spin-free X2C), Gaussian nuclei, density fitting and no spin–orbit coupling. The basis is Dyall's uncontracted all-electron triple-zeta one, to which we added even-tempered diffuse functions, and d and f functions in its gaps. It has no counterpoise correction. Of the functionals, r²SCAN is the main one, and only ωB97M-V has a term for dispersion.", "search": "At each distance r²SCAN searched the spins and the numbers of filled σ, π, δ and φ orbitals, in the like double-zeta basis, with real orbitals and the symmetry C2v. It moved one electron at a time, tried the neighbouring distances' configurations and orbitals, and tried opposite spins on the two atoms. The other methods ranked up to twelve of its configurations within 2 eV of its lowest, in that basis. Its own lowest few and each of theirs were then run in the triple-zeta basis, where each method gives its lowest. They all start from r²SCAN's orbitals, so they can miss a state that it puts higher or lacks, as where Hartree–Fock would part the two spins further, or slide into another of the same symmetry. No solution's stability was tested, so one may be a saddle point, and too high. For each free atom, up to eight within 2 eV were run in every method. A d-block atom was also run from every high-spin filling of its s and d orbitals, and of their hybrids. Under about 100 eV, Hartree–Fock then made a like search of its own for the pair, and gives the lower of its two results. MP2 and CCSD(T) weren't run on that search's states.", "correlated_methods": "CCSD(T) is unrestricted MP2 in the triple-zeta basis, plus the difference between CCSD(T) and MP2 in the double-zeta one, without its highest empty orbitals. For the pair it's the lowest over the configurations that are lowest in r²SCAN, ωB97M-V or MP2. A run with an amplitude over 0.6 has broken down, and isn't counted, for the pair or for an atom. CCSD(T) also needs the same Hartree–Fock determinant in both bases. So under 100 eV it isn't given where a jump in the difference between their MP2 correlation energies suggests otherwise, as at about 0.2% of points. MP2 and CCSD(T) correlate the outer 34 of the 82 electrons, and are given only at distances where a gap still lies between those and the rest. In MP2 tests of four heavy pairs that freeze shallow shells, that raised the repulsion by up to 4% at 20 to 110 eV, and by up to 16% at a few eV.", "formulas": "ZBL, Kr–C and Molière aren't calculations of this pair. They're the general screened Coulomb formulas that simulators of sputtering and implantation use, with the last two on Firsov's screening length, as in SDTrimSP's manual (Mutzke et al., report IPP 2019-02).", "numerical_checks": "A sample of 89 pairs was searched again, about twice as widely. Atoms with open d shells are the hardest to search, and there is one such atom in 39 of those pairs, and two in 14. Of the sample's 1845 distances, the second search was over 0.05 eV lower at 5 (at worst by 0.08 eV, for Mg–La at 2.2 Å, or 4% of its energy of 2.11 eV), and the first at 4 (at worst by 0.12 eV, for Br–Zr at 2 Å, or 7.1% of its energy of -1.67 eV). At 24 test geometries of 12 pairs, a much finer grid, exact integrals on the same density, and dropping fewer nearly dependent functions each moved r²SCAN's repulsion by at most 0.004 eV, and at most 0.7%.", "lab_check": "This sort of pair hasn't been checked against measurements, which we have only for pairs of noble gases. Pairs of noble gases missed our check against 26 curves of 14 pairs, which were fitted to the scattering of fast beams between 1954 and 1974, and mostly come from one review (Leonas, Sov. Phys. Usp. 15, 266 (1973)). At the middles of those curves, from 0.4 to 78 eV, r²SCAN's closest approach is off by a mean 5.4% (the mark was 5%, the signed mean is +3.7% and the worst 13%), CCSD(T)'s by 5.4% and the ZBL formula's by 9.7%. In its changes between pairs, of a mean 0.61 Å, r²SCAN is off by 21% (the mark was a third), with the right sign in 219 of the 222 over 0.1 Å.", "doubts": ["All the methods lack spin–orbit coupling, which is strong in Ta. In rough tests of six pairs with W, Pt, Pb or Bi (smeared r²SCAN without spin, in the double-zeta basis), it raised the repulsion by 8 to 48% at 2 to 5 eV, and moved it by up to 5% near 35 eV, and by at most 0.6% over 200 eV. So the last few eV are probably too low, and the free atom's spin needn't be the real one's."], "free_atoms_in_r²SCAN": {"F": {"spin": 1, "highest_filled_level_eV": -10.77}, "Ta": {"spin": 3, "highest_filled_level_eV": -4.72}}, "energies_eV": [{"distance_Å": 0.2, "r²SCAN": 10263.5, "LDA": 10254.8, "PBE0": 10261.2, "ωB97M-V": 10263.2, "Hartree–Fock": 10257.1, "MP2": 10257.6, "CCSD(T)": 10257.9, "ZBL": 11431.6, "Kr–C": 10759.6, "Molière": 10507.7}, {"distance_Å": 0.25, "r²SCAN": 6285.5, "LDA": 6277.2, "PBE0": 6284.3, "ωB97M-V": 6286.7, "Hartree–Fock": 6282.7, "MP2": 6282.0, "CCSD(T)": 6282.7, "ZBL": 7019.2, "Kr–C": 6616.0, "Molière": 6637.4}, {"distance_Å": 0.3, "r²SCAN": 4063.4, "LDA": 4055.5, "PBE0": 4062.9, "ωB97M-V": 4065.4, "Hartree–Fock": 4065.1, "MP2": 4060.9, "CCSD(T)": 4062.6, "ZBL": 4564.0, "Kr–C": 4307.1, "Molière": 4479.8}, {"distance_Å": 0.35, "r²SCAN": 2696.9, "LDA": 2690.2, "PBE0": 2696.4, "ωB97M-V": 2698.4, "Hartree–Fock": 2698.4, "MP2": 2692.6, "CCSD(T)": 2694.7, "ZBL": 3096.6, "Kr–C": 2920.4, "Molière": 3163.9}, {"distance_Å": 0.4, "r²SCAN": 1850.8, "LDA": 1844.9, "PBE0": 1850.4, "ωB97M-V": 1852.2, "Hartree–Fock": 1852.4, "MP2": 1846.2, "CCSD(T)": 1848.4, "ZBL": 2172.0, "Kr–C": 2042.7, "Molière": 2306.8}, {"distance_Å": 0.45, "r²SCAN": 1311.6, "LDA": 1306.1, "PBE0": 1311.3, "ωB97M-V": 1312.9, "Hartree–Fock": 1313.9, "MP2": 1307.2, "CCSD(T)": 1309.5, "ZBL": 1564.9, "Kr–C": 1464.9, "Molière": 1720.8}, {"distance_Å": 0.5, "r²SCAN": 951.0, "LDA": 945.9, "PBE0": 950.8, "ωB97M-V": 952.3, "Hartree–Fock": 954.0, "MP2": 947.1, "CCSD(T)": 949.2, "ZBL": 1152.4, "Kr–C": 1072.6, "Molière": 1305.6}, {"distance_Å": 0.6, "r²SCAN": 515.6, "LDA": 511.2, "PBE0": 515.6, "ωB97M-V": 516.9, "Hartree–Fock": 519.6, "MP2": 512.3, "CCSD(T)": 514.5, "ZBL": 658.1, "Kr–C": 604.5, "Molière": 778.8}, {"distance_Å": 0.7, "r²SCAN": 285.6, "LDA": 281.9, "PBE0": 285.7, "ωB97M-V": 286.7, "Hartree–Fock": 289.1, "MP2": 282.6, "CCSD(T)": 284.8, "ZBL": 396.0, "Kr–C": 358.9, "Molière": 480.0}, {"distance_Å": 0.8, "r²SCAN": 161.7, "LDA": 158.9, "PBE0": 161.9, "ωB97M-V": 162.8, "Hartree–Fock": 164.8, "MP2": 159.8, "CCSD(T)": 161.4, "ZBL": 247.7, "Kr–C": 221.6, "Molière": 302.5}, {"distance_Å": 0.9, "r²SCAN": 93.68, "LDA": 91.13, "PBE0": 93.78, "ωB97M-V": 94.34, "Hartree–Fock": 96.11, "MP2": 92.33, "CCSD(T)": 93.41, "ZBL": 159.6, "Kr–C": 140.8, "Molière": 193.8}, {"distance_Å": 1.0, "r²SCAN": 53.93, "LDA": 51.58, "PBE0": 54.06, "ωB97M-V": 54.55, "Hartree–Fock": 56.79, "MP2": 52.99, "CCSD(T)": 53.96, "ZBL": 105.4, "Kr–C": 91.55, "Molière": 125.8}, {"distance_Å": 1.1, "r²SCAN": 29.9, "LDA": 27.69, "PBE0": 30.06, "ωB97M-V": 30.47, "Hartree–Fock": 32.98, "MP2": 29.25, "CCSD(T)": 30.13, "ZBL": 71.05, "Kr–C": 60.53, "Molière": 82.43}, {"distance_Å": 1.2, "r²SCAN": 14.91, "LDA": 12.83, "PBE0": 15.09, "ωB97M-V": 15.41, "Hartree–Fock": 18.04, "MP2": 14.44, "CCSD(T)": 15.21, "ZBL": 48.79, "Kr–C": 40.54, "Molière": 54.48}, {"distance_Å": 1.3, "r²SCAN": 5.539, "LDA": 3.616, "PBE0": 5.729, "ωB97M-V": 5.967, "Hartree–Fock": 8.563, "MP2": 5.234, "CCSD(T)": 5.854, "ZBL": 34.05, "Kr–C": 27.44, "Molière": 36.26}, {"distance_Å": 1.4, "r²SCAN": -0.163, "LDA": -1.933, "PBE0": 0.027, "ωB97M-V": 0.187, "Hartree–Fock": 2.658, "MP2": -0.335, "CCSD(T)": 0.113, "ZBL": 24.13, "Kr–C": 18.73, "Molière": 24.28}, {"distance_Å": 1.5, "r²SCAN": -3.469, "LDA": -5.101, "PBE0": -3.287, "ωB97M-V": -3.195, "Hartree–Fock": -0.885, "MP2": -3.535, "CCSD(T)": -3.251, "ZBL": 17.34, "Kr–C": 12.87, "Molière": 16.34}], "closest_approach": {"about": "The turning point of a head-on collision with that energy in the centre-of-mass frame, by interpolating each method's energies.", "values": [{"energy_eV": 1, "distance_Å": {"r²SCAN": 1.375, "LDA": 1.341, "PBE0": 1.379, "ωB97M-V": 1.382, "Hartree–Fock": 1.436, "MP2": 1.371, "CCSD(T)": 1.381, "ZBL": 2.537, "Kr–C": 2.212, "Molière": 2.232}, "formulas'_errors_in_%_of_r²SCAN's_distance": {"ZBL": 84.5, "Kr–C": 60.9, "Molière": 62.4}, "of_the_methods_but_Hartree–Fock": {"spread_in_%_of_r²SCAN's_distance": 3.0, "against_ZBL": "all stop the atoms closer together"}}, {"energy_eV": 3, "distance_Å": {"r²SCAN": 1.338, "LDA": 1.309, "PBE0": 1.342, "ωB97M-V": 1.345, "Hartree–Fock": 1.393, "MP2": 1.334, "CCSD(T)": 1.343, "ZBL": 2.101, "Kr–C": 1.9, "Molière": 1.94}, "formulas'_errors_in_%_of_r²SCAN's_distance": {"ZBL": 57.0, "Kr–C": 42.0, "Molière": 44.9}, "of_the_methods_but_Hartree–Fock": {"spread_in_%_of_r²SCAN's_distance": 2.7, "against_ZBL": "all stop the atoms closer together"}}, {"energy_eV": 10, "distance_Å": {"r²SCAN": 1.246, "LDA": 1.226, "PBE0": 1.248, "ωB97M-V": 1.251, "Hartree–Fock": 1.282, "MP2": 1.242, "CCSD(T)": 1.25, "ZBL": 1.676, "Kr–C": 1.568, "Molière": 1.626}, "formulas'_errors_in_%_of_r²SCAN's_distance": {"ZBL": 34.4, "Kr–C": 25.8, "Molière": 30.4}, "of_the_methods_but_Hartree–Fock": {"spread_in_%_of_r²SCAN's_distance": 2.0, "against_ZBL": "all stop the atoms closer together"}}, {"energy_eV": 30, "distance_Å": {"r²SCAN": 1.099, "LDA": 1.088, "PBE0": 1.1, "ωB97M-V": 1.102, "Hartree–Fock": 1.117, "MP2": 1.096, "CCSD(T)": 1.101, "ZBL": 1.336, "Kr–C": 1.277, "Molière": 1.347}, "formulas'_errors_in_%_of_r²SCAN's_distance": {"ZBL": 21.5, "Kr–C": 16.1, "Molière": 22.5}, "of_the_methods_but_Hartree–Fock": {"spread_in_%_of_r²SCAN's_distance": 1.3, "against_ZBL": "all stop the atoms closer together"}}, {"energy_eV": 100, "distance_Å": {"r²SCAN": 0.888, "LDA": 0.883, "PBE0": 0.888, "ωB97M-V": 0.889, "Hartree–Fock": 0.893, "MP2": 0.885, "CCSD(T)": 0.887, "ZBL": 1.013, "Kr–C": 0.979, "Molière": 1.054}, "formulas'_errors_in_%_of_r²SCAN's_distance": {"ZBL": 14.1, "Kr–C": 10.3, "Molière": 18.7}, "of_the_methods_but_Hartree–Fock": {"spread_in_%_of_r²SCAN's_distance": 0.7, "against_ZBL": "all stop the atoms closer together"}}, {"energy_eV": 300, "distance_Å": {"r²SCAN": 0.692, "LDA": 0.689, "PBE0": 0.692, "ωB97M-V": 0.692, "Hartree–Fock": 0.694, "MP2": 0.69, "CCSD(T)": 0.691, "ZBL": 0.758, "Kr–C": 0.736, "Molière": 0.802}, "formulas'_errors_in_%_of_r²SCAN's_distance": {"ZBL": 9.7, "Kr–C": 6.5, "Molière": 16.0}, "of_the_methods_but_Hartree–Fock": {"spread_in_%_of_r²SCAN's_distance": 0.4, "against_ZBL": "all stop the atoms closer together"}}, {"energy_eV": 1000, "distance_Å": {"r²SCAN": 0.4921, "LDA": 0.4913, "PBE0": 0.4921, "ωB97M-V": 0.4923, "Hartree–Fock": 0.4926, "MP2": 0.4915, "CCSD(T)": 0.4918, "ZBL": 0.524, "Kr–C": 0.512, "Molière": 0.551}, "formulas'_errors_in_%_of_r²SCAN's_distance": {"ZBL": 6.5, "Kr–C": 4.0, "Molière": 11.9}, "of_the_methods_but_Hartree–Fock": {"spread_in_%_of_r²SCAN's_distance": 0.2, "against_ZBL": "all stop the atoms closer together"}}, {"energy_eV": 3000, "distance_Å": {"r²SCAN": 0.3366, "LDA": 0.3363, "PBE0": 0.3366, "ωB97M-V": 0.3367, "Hartree–Fock": 0.3367, "MP2": 0.3364, "CCSD(T)": 0.3365, "ZBL": 0.3543, "Kr–C": 0.3464, "Molière": 0.3581}, "formulas'_errors_in_%_of_r²SCAN's_distance": {"ZBL": 5.3, "Kr–C": 2.9, "Molière": 6.4}, "of_the_methods_but_Hartree–Fock": {"spread_in_%_of_r²SCAN's_distance": 0.1, "against_ZBL": "all stop the atoms closer together"}}]}, "momentum_transfer_cross_section": {"about": "The classical scattering integral of 1 − cos θ over the impact area, at that energy in the centre-of-mass frame, by our own quadrature. A calculated curve counts only where it's positive, so the pair's attraction is left out. The nuclear stopping is the energy that the moving atom loses to one at rest, integrated over the impact area, and so is that area times half its loss in a head-on collision. It's for the elements' mean masses, and leaves out electronic stopping.", "values": [{"energy_eV": 100, "area_Å²": {"r²SCAN": 2.89, "LDA": 2.85, "PBE0": 2.89, "ωB97M-V": 2.9, "Hartree–Fock": 2.93, "MP2": 2.87, "CCSD(T)": 2.89, "ZBL": 3.83, "Kr–C": 3.56, "Molière": 4.07}, "formulas'_errors_in_%_of_r²SCAN's_area": {"ZBL": 32.4, "Kr–C": 23.3, "Molière": 40.9}, "nuclear_stopping": {"F on Ta": {"energy_in_the_laboratory_eV": 110, "eV_Å²": {"r²SCAN": 54.9, "ZBL": 72.7}}, "Ta on F": {"energy_in_the_laboratory_eV": 1052, "eV_Å²": {"r²SCAN": 523.0, "ZBL": 692.0}}}}, {"energy_eV": 300, "area_Å²": {"r²SCAN": 1.81, "LDA": 1.79, "PBE0": 1.81, "ωB97M-V": 1.81, "Hartree–Fock": 1.82, "MP2": 1.8, "CCSD(T)": 1.8, "ZBL": 2.21, "Kr–C": 2.08, "Molière": 2.46}, "formulas'_errors_in_%_of_r²SCAN's_area": {"ZBL": 22.6, "Kr–C": 15.4, "Molière": 36.1}, "nuclear_stopping": {"F on Ta": {"energy_in_the_laboratory_eV": 331, "eV_Å²": {"r²SCAN": 103.0, "ZBL": 126.0}}, "Ta on F": {"energy_in_the_laboratory_eV": 3157, "eV_Å²": {"r²SCAN": 980.0, "ZBL": 1200.0}}}}, {"energy_eV": 1000, "area_Å²": {"r²SCAN": 0.963, "LDA": 0.96, "PBE0": 0.963, "ωB97M-V": 0.964, "Hartree–Fock": 0.966, "MP2": 0.96, "CCSD(T)": 0.962, "ZBL": 1.11, "Kr–C": 1.05, "Molière": 1.24}, "formulas'_errors_in_%_of_r²SCAN's_area": {"ZBL": 14.8, "Kr–C": 9.0, "Molière": 28.6}, "nuclear_stopping": {"F on Ta": {"energy_in_the_laboratory_eV": 1105, "eV_Å²": {"r²SCAN": 183.0, "ZBL": 210.0}}, "Ta on F": {"energy_in_the_laboratory_eV": 10524, "eV_Å²": {"r²SCAN": 1740.0, "ZBL": 2000.0}}}}, {"energy_eV": 3000, "area_Å²": {"r²SCAN": 0.475, "LDA": 0.474, "PBE0": 0.475, "ωB97M-V": 0.476, "Hartree–Fock": 0.475, "MP2": 0.474, "CCSD(T)": 0.475, "ZBL": 0.531, "Kr–C": 0.508, "Molière": 0.568}, "formulas'_errors_in_%_of_r²SCAN's_area": {"ZBL": 11.8, "Kr–C": 6.8, "Molière": 19.4}, "nuclear_stopping": {"F on Ta": {"energy_in_the_laboratory_eV": 3315, "eV_Å²": {"r²SCAN": 271.0, "ZBL": 303.0}}, "Ta on F": {"energy_in_the_laboratory_eV": 31573, "eV_Å²": {"r²SCAN": 2580.0, "ZBL": 2880.0}}}}]}, "electronic_states": {"about": "In r²SCAN. The screening is the energy as a share of the bare nuclei's repulsion. The spin is the excess of electrons with one spin over those with the other, or 2S. Where S² is well over S(S + 1), the determinant mixes several spin states, and its spin needn't be the true ground state's. Other methods' spins are given where their lowest configuration's differs. A dipole is positive if the second atom's end is. The next configuration's energy is over the lowest's, and is given only where one that was run lies within 1 eV. It has to differ in its numbers of σ, π, δ or φ electrons, or of doubly filled orbitals.", "values": [{"distance_Å": 0.2, "screening": 0.217, "electrons": "30 σ, 32 π, 16 δ, 4 φ", "spin": 0, "S²": 0.0, "highest_filled_level_eV": -3.82, "dipole_D": -2.64, "next_configuration_eV": 0.82, "starts_tried": 7}, {"distance_Å": 0.25, "screening": 0.166, "electrons": "30 σ, 32 π, 16 δ, 4 φ", "spin": 0, "S²": 0.0, "highest_filled_level_eV": -3.75, "dipole_D": -3.52, "next_configuration_eV": 0.68, "starts_tried": 8}, {"distance_Å": 0.3, "screening": 0.129, "electrons": "30 σ, 32 π, 16 δ, 4 φ", "spin": 0, "S²": 0.0, "highest_filled_level_eV": -4.02, "dipole_D": -3.16, "starts_tried": 8}, {"distance_Å": 0.35, "screening": 0.0998, "electrons": "30 σ, 32 π, 16 δ, 4 φ", "spin": 0, "S²": 0.0, "highest_filled_level_eV": -4.95, "dipole_D": 0.43, "starts_tried": 8}, {"distance_Å": 0.4, "screening": 0.0783, "electrons": "30 σ, 32 π, 16 δ, 4 φ", "spin": 0, "S²": 0.0, "highest_filled_level_eV": -5.4, "dipole_D": 1.27, "starts_tried": 5}, {"distance_Å": 0.45, "screening": 0.0624, "electrons": "30 σ, 32 π, 16 δ, 4 φ", "spin": 0, "S²": 0.0, "highest_filled_level_eV": -5.5, "dipole_D": 1.42, "starts_tried": 5}, {"distance_Å": 0.5, "screening": 0.0503, "electrons": "30 σ, 32 π, 16 δ, 4 φ", "spin": 0, "S²": 0.0, "highest_filled_level_eV": -5.33, "dipole_D": 1.37, "starts_tried": 6}, {"distance_Å": 0.6, "screening": 0.0327, "electrons": "30 σ, 32 π, 16 δ, 4 φ", "spin": 0, "S²": 0.0, "highest_filled_level_eV": -3.65, "dipole_D": 0.86, "starts_tried": 13}, {"distance_Å": 0.7, "screening": 0.0211, "electrons": "30 σ, 32 π, 16 δ, 4 φ", "spin": 0, "S²": 0.0, "highest_filled_level_eV": -2.32, "dipole_D": -0.16, "spin_in_other_methods": {"Hartree–Fock": 2}, "next_configuration_eV": 0.14, "starts_tried": 18}, {"distance_Å": 0.8, "screening": 0.0137, "electrons": "31 σ, 32 π, 15 δ, 4 φ", "spin": 2, "S²": 2.0, "highest_filled_level_eV": -3.39, "dipole_D": -4.17, "starts_tried": 20}, {"distance_Å": 0.9, "screening": 0.00891, "electrons": "32 σ, 32 π, 14 δ, 4 φ", "spin": 0, "S²": 1.0, "highest_filled_level_eV": -3.87, "dipole_D": -4.62, "spin_in_other_methods": {"LDA": 2, "PBE0": 2, "ωB97M-V": 2, "Hartree–Fock": 4, "MP2": 2, "CCSD(T)": 2}, "next_configuration_eV": 0.13, "starts_tried": 20}, {"distance_Å": 1.0, "screening": 0.0057, "electrons": "32 σ, 32 π, 14 δ, 4 φ", "spin": 0, "S²": 1.01, "highest_filled_level_eV": -4.16, "dipole_D": -3.74, "spin_in_other_methods": {"LDA": 2, "PBE0": 2, "ωB97M-V": 2, "Hartree–Fock": 2, "MP2": 2, "CCSD(T)": 2}, "next_configuration_eV": 0.79, "starts_tried": 19}, {"distance_Å": 1.1, "screening": 0.00348, "electrons": "32 σ, 32 π, 14 δ, 4 φ", "spin": 0, "S²": 1.01, "highest_filled_level_eV": -4.13, "dipole_D": -2.77, "spin_in_other_methods": {"LDA": 2, "PBE0": 2, "ωB97M-V": 2, "Hartree–Fock": 2, "MP2": 2, "CCSD(T)": 2}, "next_configuration_eV": 0.8, "starts_tried": 18}, {"distance_Å": 1.2, "screening": 0.00189, "electrons": "32 σ, 32 π, 14 δ, 4 φ", "spin": 0, "S²": 1.01, "highest_filled_level_eV": -3.97, "dipole_D": -1.91, "spin_in_other_methods": {"LDA": 2, "PBE0": 2, "ωB97M-V": 2, "Hartree–Fock": 2, "MP2": 2, "CCSD(T)": 2}, "next_configuration_eV": 0.81, "starts_tried": 17}, {"distance_Å": 1.3, "screening": 0.000761, "electrons": "32 σ, 32 π, 14 δ, 4 φ", "spin": 0, "S²": 1.01, "highest_filled_level_eV": -3.97, "dipole_D": -1.2, "spin_in_other_methods": {"LDA": 2, "PBE0": 2, "ωB97M-V": 2, "Hartree–Fock": 2, "MP2": 2, "CCSD(T)": 2}, "next_configuration_eV": 0.82, "starts_tried": 17}, {"distance_Å": 1.4, "screening": -2.42e-05, "electrons": "32 σ, 32 π, 14 δ, 4 φ", "spin": 0, "S²": 1.01, "highest_filled_level_eV": -4.06, "dipole_D": -0.6, "spin_in_other_methods": {"LDA": 2, "PBE0": 2, "ωB97M-V": 2, "Hartree–Fock": 2, "MP2": 2, "CCSD(T)": 2}, "next_configuration_eV": 0.84, "starts_tried": 17}, {"distance_Å": 1.5, "screening": -0.00055, "electrons": "32 σ, 32 π, 14 δ, 4 φ", "spin": 0, "S²": 1.01, "highest_filled_level_eV": -4.21, "dipole_D": -0.06, "spin_in_other_methods": {"LDA": 2, "PBE0": 2, "ωB97M-V": 2, "Hartree–Fock": 2, "MP2": 2, "CCSD(T)": 2}, "next_configuration_eV": 0.81, "starts_tried": 19}]}, "convergence_with_the_basis": [{"distance_Å": 0.35, "r²SCAN_eV": {"double_zeta": 2722.2, "triple_zeta": 2696.9, "quadruple_zeta": 2694.2}, "triple_over_quadruple_in_%": 0.1}, {"distance_Å": 0.7, "r²SCAN_eV": {"double_zeta": 292.0, "triple_zeta": 285.6, "quadruple_zeta": 284.9}, "triple_over_quadruple_in_%": 0.3}, {"distance_Å": 1.1, "r²SCAN_eV": {"double_zeta": 30.61, "triple_zeta": 29.9, "quadruple_zeta": 29.71}, "triple_over_quadruple_in_%": 0.6}, {"distance_Å": 1.3, "r²SCAN_eV": {"double_zeta": 5.833, "triple_zeta": 5.539, "quadruple_zeta": 5.43}, "triple_over_quadruple_in_%": 2.0}], "against_VASP": {"about": "How close VASP's PAW files can come. These are other runs than those above: r²SCAN without spin and with Fermi smearing of 0.3 eV, for the pair and its atoms, so that both codes treat spin and occupations alike. The values are free energies. VASP had its PBE-made files, a cubic box of 11 Å and the stated cutoff. Its error is against PySCF with all electrons, and includes those of its frozen cores, its overlapping spheres, its cutoff and its box, and that of PySCF's basis. The box's reached 3.5% in tests with Cs, at 3 eV. VASP's error is given as a percentage only where the all-electron repulsion is over 3 eV. A null is a run that didn't converge or finish, as VASP's may not where its spheres overlap far.", "values": [{"distance_Å": 0.8, "all_electrons_eV": 160.2, "VASP_eV": {"F and Ta at 400 eV": 110.0, "F and Ta_pv at 400 eV": 204.0, "F_h_GW and Ta_sv_GW at 900 eV": 171.5}, "error_in_%": {"F and Ta at 400 eV": -31.4, "F and Ta_pv at 400 eV": 27.3, "F_h_GW and Ta_sv_GW at 900 eV": 7.0}}, {"distance_Å": 0.9, "all_electrons_eV": 92.17, "VASP_eV": {"F and Ta at 400 eV": 69.74, "F and Ta_pv at 400 eV": 126.8, "F_h_GW and Ta_sv_GW at 900 eV": 101.3}, "error_in_%": {"F and Ta at 400 eV": -24.3, "F and Ta_pv at 400 eV": 37.6, "F_h_GW and Ta_sv_GW at 900 eV": 9.9}}, {"distance_Å": 1.0, "all_electrons_eV": 52.77, "VASP_eV": {"F and Ta at 400 eV": 42.44, "F and Ta_pv at 400 eV": 75.52, "F_h_GW and Ta_sv_GW at 900 eV": 58.26}, "error_in_%": {"F and Ta at 400 eV": -19.6, "F and Ta_pv at 400 eV": 43.1, "F_h_GW and Ta_sv_GW at 900 eV": 10.4}}, {"distance_Å": 1.1, "all_electrons_eV": 28.8, "VASP_eV": {"F and Ta at 400 eV": 23.88, "F and Ta_pv at 400 eV": 41.68, "F_h_GW and Ta_sv_GW at 900 eV": 31.38}, "error_in_%": {"F and Ta at 400 eV": -17.1, "F and Ta_pv at 400 eV": 44.7, "F_h_GW and Ta_sv_GW at 900 eV": 9.0}}, {"distance_Å": 1.2, "all_electrons_eV": 13.83, "VASP_eV": {"F and Ta at 400 eV": 11.31, "F and Ta_pv at 400 eV": 20.1, "F_h_GW and Ta_sv_GW at 900 eV": 14.83}, "error_in_%": {"F and Ta at 400 eV": -18.2, "F and Ta_pv at 400 eV": 45.4, "F_h_GW and Ta_sv_GW at 900 eV": 7.3}}, {"distance_Å": 1.3, "all_electrons_eV": 4.476, "VASP_eV": {"F and Ta at 400 eV": 3.091, "F and Ta_pv at 400 eV": 7.089, "F_h_GW and Ta_sv_GW at 900 eV": 4.909}, "error_in_%": {"F and Ta at 400 eV": -31.0, "F and Ta_pv at 400 eV": 58.4, "F_h_GW and Ta_sv_GW at 900 eV": 9.7}}, {"distance_Å": 1.4, "all_electrons_eV": -1.214, "VASP_eV": {"F and Ta at 400 eV": -1.941, "F and Ta_pv at 400 eV": -0.27, "F_h_GW and Ta_sv_GW at 900 eV": -0.971}}, {"distance_Å": 1.5, "all_electrons_eV": -4.519, "VASP_eV": {"F and Ta at 400 eV": -4.81, "F and Ta_pv at 400 eV": -4.182, "F_h_GW and Ta_sv_GW at 900 eV": -4.379}}, {"distance_Å": 1.6, "all_electrons_eV": -6.297, "VASP_eV": {"F and Ta at 400 eV": -6.332, "F and Ta_pv at 400 eV": -6.14, "F_h_GW and Ta_sv_GW at 900 eV": -6.221}}, {"distance_Å": 1.8, "all_electrons_eV": -7.354, "VASP_eV": {"F and Ta at 400 eV": -7.258, "F and Ta_pv at 400 eV": -7.281, "F_h_GW and Ta_sv_GW at 900 eV": -7.327}}, {"distance_Å": 2.0, "all_electrons_eV": -6.929, "VASP_eV": {"F and Ta at 400 eV": -6.85, "F and Ta_pv at 400 eV": -6.887, "F_h_GW and Ta_sv_GW at 900 eV": -6.906}}]}, "run_times": ["a free atom's levels in PySCF, in r²SCAN and then Hartree–Fock, to choose its frozen core, 2 runs (1 atoms): 3 to 37 s each on 16 vCPUs (AMD EPYC).", "all-electron runs of a free atom in PySCF: a search of its configurations in r²SCAN, and then LDA, PBE0, ωB97M-V, Hartree–Fock, MP2 and CCSD(T), 2 runs (1 atoms): 6 to 904 s each on 16 vCPUs (AMD EPYC).", "all-electron runs of the pair at each distance in PySCF: a search of its configurations in r²SCAN, and then LDA, PBE0, ωB97M-V, Hartree–Fock, MP2 and CCSD(T) (2 atoms): 3,061 s on 32 vCPUs (AMD EPYC).", "a search of the pair's configurations, in all-electron Hartree–Fock in PySCF (2 atoms): 1,298 s on 16 vCPUs (Intel Xeon).", "all-electron runs of a free atom in PySCF, from each high-spin filling of its s and d orbitals: r²SCAN, LDA, PBE0, ωB97M-V, Hartree–Fock, MP2 and CCSD(T) (1 atoms): 294 s on 16 vCPUs (AMD EPYC).", "all-electron r²SCAN single points without spin in PySCF, of the pair and its atoms (2 atoms): 148 s on 16 vCPUs (AMD EPYC)."]}